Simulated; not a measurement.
{"material": "amorphous Hf₄₇Al₃₁La₁₃Si₉ oxide", "family": "amorphous high-κ oxides", "design": {"base": "Hf", "second": "Si", "second_percent": 9, "third": "La", "third_percent": 13, "fourth": "Al", "fourth_percent": 31, "nitrogen": 0}, "nominal_atomic_percent": {"Al": 11.15, "Hf": 16.91, "La": 4.68, "O": 64.03, "Si": 3.24}, "method": "The learned potential PET-MAD-S 1.6 cooled 6 melts of about 100 atoms (starting temperature 4200 to 4500 K) at 92 to 98 K/ps, with its pressure corrected to DFT's, to 45% of their starting temperature, and then to 300 K in a few ps. r²SCAN+rVV10 then relaxed each glass's atoms and volume at 0 K. Springs kept the hot anions from pairing. So fast a quench leaves more disorder than a real glass has, and the composition may really crystallise or unmix. VASP then calculated the cells in r²SCAN+rVV10 at one k-point, without spin. A cell counts as relaxed if no force is over 0.15 eV/Å. A learned potential proposes how the ions follow a strain or a field, and directions in which it slides are pinned. That can leave one cell's modulus a fifth too high. The moduli are Voigt's averages, an upper bound. Neighbours are counted within 1.32 times the cation's usual distance to its three nearest anions, and their means are over the cations. The mean bond length averages each kind of bond's median. The formation energy is from the elements' crystals and molecules, whose runs had their own cutoff and k-meshes, with no correction. The electrons' responses are plain r²SCAN's. The spectrum is of independent electrons on a finer mesh, with the empty bands raised by HSE06's shift. Tauc's line is fitted where α is 30,000 to 200,000 per cm, and no gap is given where it ends well below the cells' lowest transitions. The index is at 633 nm, from ε∞ in a finite field, with that spectrum's dispersion.", "check_against_measurements": {"summary": "Against measurements on dense films and bulk glasses of oxides and oxynitrides, this method's mean error, and its root-mean-square error in a change, were: density 1% low and 5% (45 cases); Young's modulus 18% low and 21% (29 cases); index 1% high and 3% (34 cases); dielectric constant κ 3% low and 37% (76 cases); Tauc gap 13% low and 23% (31 cases, and 1 with no value). Over amorphous materials of all sorts, they were 1% high and 2% for 50 bond lengths, and 1% high and 13% for 53 coordination numbers. No formation energy or thermal conductivity was compared.", "properties": {"density": {"bar": "met", "least_change_taken_as_resolved": "12%"}, "Young's modulus": {"bar": "missed, with an error in a change of 21% (23% among films), against a bar of 11% and 64% for predicting no change", "least_change_taken_as_resolved": "26%"}, "refractive index": {"bar": "missed, with an error in a change of 4.1% among films, against a bar of 3.5% and 19% for predicting no change", "least_change_taken_as_resolved": "7%"}, "dielectric constant κ": {"bar": "missed, with an error in a change of 37% (45% among films), against a bar of 15% and 90% for predicting no change", "least_change_taken_as_resolved": "57%"}, "Tauc gap": {"bar": "missed, with an error in a change of 23%, against a bar of 9% and 39% for predicting no change", "least_change_taken_as_resolved": "26%"}, "mean bond length": {"bar": "missed, with an error in a change of 2.7% among films, against a bar of 2% and 22% for predicting no change", "least_change_taken_as_resolved": "4%"}, "mean coordination number": {"bar": "missed, with an error in a change of 13% (15% among films), against a bar of 10% and 69% for predicting no change", "least_change_taken_as_resolved": "17%"}}}, "density_g_per_cm3": {"mean": 6.772, "standard_error": 0.038, "cells": 6}, "youngs_modulus_gpa": {"mean": 128.679, "standard_error": 7.147, "cells": 6}, "refractive_index": {"mean": 1.93, "standard_error": 0.006, "cells": 4}, "static_dielectric_constant": {"mean": 14.785, "standard_error": 0.443, "cells": 4}, "tauc_gap_ev": {"mean": 5.698, "standard_error": 0.055, "cells": 4}, "mean_coordination": {"mean": 5.751, "standard_error": 0.042, "cells": 6}, "mean_bond_length_angstrom": {"mean": 2.078, "standard_error": 0.006, "cells": 6}, "formation_energy_ev_per_atom": {"mean": -3.532, "standard_error": 0.006, "cells": 6}, "reuss_lower_bound_on_youngs_modulus_gpa": 113.978, "neighbours": {"Al": {"O": {"number": 4.478, "median_distance_angstrom": 1.786}}, "Hf": {"O": {"number": 6.324, "median_distance_angstrom": 2.101}}, "La": {"O": {"number": 7.793, "median_distance_angstrom": 2.552}}, "O": {"Al": {"number": 0.777, "median_distance_angstrom": 1.786}, "Hf": {"number": 1.671, "median_distance_angstrom": 2.101}, "La": {"number": 0.585, "median_distance_angstrom": 2.552}, "Si": {"number": 0.199, "median_distance_angstrom": 1.635}}, "Si": {"O": {"number": 4.053, "median_distance_angstrom": 1.635}}}, "spectrum": {"note": "Near and below the gap it includes the defect states that so fast a quench leaves.", "photon_energy_ev": [4.7, 5.2, 5.7, 6.2, 6.7, 7.2, 7.7, 8.2, 8.7], "epsilon_2": [0.0, 0.001, 0.029, 0.268, 0.876, 1.979, 3.008, 3.637, 4.06]}, "notes_on_the_results": {"remarks": ["HSE06's highest filled and lowest empty levels at Γ, which may be a defect's, lie 5.38, 5.20, 5.53, 5.68 eV apart in the cells. It puts the six levels on each side of the gap 1.17 eV further apart, on average, than r²SCAN does.", "Tauc's line is fitted to the cells' mean r²SCAN spectrum of independent electrons, raised by that much, where α is 30,000 to 200,000 cm⁻¹. α first reaches 10,000 cm⁻¹ at 5.90 eV and 100,000 cm⁻¹ at 6.65 eV.", "The cells' own indices are 1.933, 1.913, 1.934, 1.940, and those cells' mean density is 6.804 g/cm³."]}, "run_times": ["melt and quench on the learned potential PET-MAD-S 1.6 (with VASP's single points, to correct its pressure), 6 runs (100 to 103 atoms): 5,122 to 7,301 s each on 4 vCPUs (AMD EPYC, Intel Xeon).", "r²SCAN+rVV10 relaxation in VASP, 6 runs (100 to 103 atoms): 490 to 1,440 s each on 16 vCPUs (AMD EPYC).", "r²SCAN response to a field in VASP, 4 runs (100 to 103 atoms): 1,271 to 3,599 s each on 16 vCPUs (AMD EPYC, Intel Xeon).", "r²SCAN+rVV10 force constants in VASP, 4 runs (100 to 103 atoms): 612 to 1,313 s each on 16 vCPUs (AMD EPYC, Intel Xeon).", "r²SCAN+rVV10 elastic constants in VASP, 6 runs (100 to 103 atoms): 1,021 to 4,231 s each on 16 vCPUs (AMD EPYC, Intel Xeon).", "HSE06 levels in VASP, 4 runs (100 to 103 atoms): 265 to 402 s each on 16 vCPUs (AMD EPYC).", "r²SCAN optical spectrum in VASP, 4 runs (100 to 103 atoms): 524 to 1,551 s each on 16 vCPUs (AMD EPYC, Intel Xeon)."]}